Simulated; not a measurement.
{"formula": "Au2S", "space_group": "P4/nmm", "property": "electric field gradients and quadrupole couplings", "method": {"name": "r²SCAN+rVV10", "program": "dft", "known_error": "These runs use's own PAW data, which differ from the ground state's."}, "notes": ["The gradients are for atoms at rest. Vzz is the tensor's principal value of largest size. A coupling is the size of eQVzz/h, for the isotope's tabulated quadrupole moment Q (Stone, IAEA, INDC(NDS)-0833, 2021).", "Spin–orbit coupling is left out, which can move the gradients at and beside Au. In our tests it moved some heavy elements' by next to nothing, and Bi's in Bi₂Se₃ by over half."], "caution": "Some of these results are doubtful; see the notes after them.", "values": {"sites": {"Au": {"Vzz_1e21_V_per_m2": -30.4, "asymmetry": 0.71, "Vzz_axis": "towards a neighbouring S", "isotope": "197Au", "quadrupole_coupling_size_MHz": 402, "highest_NQR_line_MHz": 217}, "S": {"Vzz_1e21_V_per_m2": -1.57, "asymmetry": 0.0, "isotope": "33S", "quadrupole_coupling_size_MHz": 2.63, "highest_NQR_line_MHz": 1.31}}}, "structure": {"origin_choice": 2, "cell": {"a": 5.739, "c": 4.095}, "sites": [["Au", "4d", 0, 0, 0], ["S", "2c", 0.25, 0.25, 0.3104]], "relaxed_in": "r²SCAN+rVV10", "starting_structure": "a guess, made by putting other elements into another crystal's structure, and relaxing or resizing it with learned potentials"}, "ground_state": {"method": "r²SCAN+rVV10", "program": "dft", "energy_above_hull_meV_per_atom": 124, "magnetic_order": "none"}, "notes_on_the_results": {"notes": ["By Löwdin's projections in the DFT code, Au's d orbitals hold 9.71 electrons, and dxy + dx²−y² − (dxz + dyz)/2 − dz² is +0.19, with z along the axis of Vzz. These counts move charge from anions to cations, so they compare only between sites with like neighbours, and to about 0.03 electron. A positive imbalance makes Vzz more positive, but uneven p orbitals, which aren't counted, often outweigh it.", "The gradient at Au is less sure than the known error says. Those of linear gold(I) were 11 to 38% too small, and those of square-planar gold(III) up to 1.9 mm/s off, most of all where the measured one is near zero.", "At S, a coarser mesh of k-points may change the gradient by up to a quarter, or by 0.04 × 10²¹ V/m² where it is small.", "The remaining notes are on the crystal's structure and ground state.", "The crystal's relaxation moved far from the starting structure.", "The crystal's relaxation began in space group P2_1/m with 6 atoms in the primitive cell, and ended within 0.03 Å of the higher symmetry of space group P4/nmm.", "Another structure of this formula, a measured one (COD 1510461) in space group Pn-3m, lies 97 meV per atom below the crystal.", "The ground state's bands, in r²SCAN+rVV10, touch or overlap only slightly, and that functional can close a real gap."]}, "run_times": {"this_property": ["r²SCAN+rVV10 single point with electric field gradients (6 atoms, 2,800 k-points): 1.7 min on 4 vCPUs (Intel Xeon).", "r²SCAN+rVV10 single point with electric field gradients on a coarser k-mesh as a check (6 atoms, 1,344 k-points): 33 s on 4 vCPUs (Intel Xeon).", "r²SCAN+rVV10 single point (6 atoms, 648 k-points): 9 s on 16 vCPUs (AMD EPYC).", "Together these used 11 vCPU-minutes."]}}